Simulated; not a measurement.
{"formula": "TiCo5", "space_group": "Cmmm", "property": "plasma frequency and Fermi velocity", "method": {"name": "r²SCAN", "program": "The DFT code and BoltzTraP2 26.3.1", "known_error": "In our tests on 28 metals, its plasma frequencies missed the measured ones by 13% in the median and were mostly too high, most of all in the magnets Fe and FeSn, at 1.7 and 2.6 times the measured."}, "notes": ["BoltzTraP2 interpolated the bands from 475 irreducible k-points. The sums over the Fermi surface are at 300 K, without spin–orbit coupling. The plasma frequency is Drude's, unscreened. All electrons are taken to have one mean free path λ, which isn't calculated. Correlations that make electrons heavier are left out.", "These are the figures of the magnetic order that is given, and can change much with that order.", "The remaining notes are on the crystal's structure and ground state.", "r²SCAN puts the magnetic metals Cr, Fe and Co too low in energy beside many of their compounds, so one that has been made can seem unstable, most of all where that element is among its competing phases.", "r²SCAN can give a metal moments that are too large, or that the real one lacks, and can choose the wrong order."], "values": {"plasma_frequency_eV": 4.3, "rms_fermi_velocity_1e5_m_per_s": 3.55, "resistivity_times_mean_free_path_1e-16_ohm_m2": 10.9, "lowest_plasma_frequency_eV": 3.35, "highest_plasma_frequency_eV": 4.98, "resistivity_times_mean_free_path_along_best_axis_1e-16_ohm_m2": 8.12, "resistivity_times_mean_free_path_along_worst_axis_1e-16_ohm_m2": 16.4, "spin_polarisation_of_current_percent": 10}, "structure": {"cell": {"a": 3.483, "b": 10.996, "c": 3.575}, "sites": [["Ti", "2a", 0, 0, 0], ["Co", "2c", 0.5, 0, 0.5], ["Co", "4i", 0, 0.3259, 0], ["Co", "4j", 0, 0.1739, 0.5]], "relaxed_in": "r²SCAN", "starting_structure": "a calculated one from the Alexandria database"}, "ground_state": {"method": "r²SCAN", "program": "dft", "energy_above_hull_meV_per_atom": 39, "magnetic_order": "ferrimagnetic"}, "notes_on_the_results": {"notes": ["The plasma frequency is 4.98 eV along c, 4.40 along a and 3.35 along b, with a root mean square of 4.30.", "The resistivity times λ is 8.12 × 10⁻¹⁶ Ω m² along c, 11.1 along a and 16.4 along b, with a harmonic mean of 10.9.", "The mean plasma frequency is 3.19 eV for the majority spin and 2.88 eV for the minority spin, which add in squares. In these sums the two spins have 0.17 and 0.47 states per eV and atom, with root-mean-square velocities of 5.16 and 2.77 × 10⁵ m/s. With one relaxation time, the current's spin polarisation is 10%, in favour of the majority spin."]}, "run_times": {"this_property": ["r²SCAN single point with band energies, 3 runs (6 atoms, 1,344 k-points, spin-polarised): from 14 s (bands at 190 k-points) to 21 s (bands at 320 k-points) on 16 vCPUs (AMD EPYC), summing to 51 s.", "BoltzTraP2, band interpolation and Boltzmann transport, 2 runs (6 atoms, 13 bands): 18 s (190 irreducible k-points) and 19 s (475 irreducible k-points) on 4 vCPUs (Intel Xeon).", "Together these used 16 vCPU-minutes."]}}